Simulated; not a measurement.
{"material": "amorphous Ta₅₃La₂₉Pb₁₈ oxide", "family": "optical oxide films and glasses", "design": {"base": "Ta", "second": "Pb", "second_percent": 18, "third": "La", "third_percent": 29, "fourth": null, "fourth_percent": 0}, "nominal_atomic_percent": {"La": 9.86, "O": 65.99, "Pb": 6.12, "Ta": 18.03}, "method": "The learned potential PET-MAD-S 1.6 cooled 6 melts of about 100 atoms (starting temperature 4200 to 4500 K) at 92 to 98 K/ps, with its pressure corrected to DFT's, to 45% of their starting temperature, and then to 300 K in a few ps. r²SCAN+rVV10 then relaxed each glass's atoms and volume at 0 K. Springs kept the hot anions from pairing. So fast a quench leaves more disorder than a real glass has, and the composition may really crystallise or unmix. VASP then calculated the cells in r²SCAN+rVV10 at one k-point, without spin. A cell counts as relaxed if no force is over 0.15 eV/Å. A learned potential proposes how the ions follow a strain or a field, and directions in which it slides are pinned. That can leave one cell's modulus a fifth too high. The moduli are Voigt's averages, an upper bound. Neighbours are counted within 1.32 times the cation's usual distance to its three nearest anions, and their means are over the cations. The mean bond length averages each kind of bond's median. The formation energy is from the elements' crystals and molecules, whose runs had their own cutoff and k-meshes, with no correction. The electrons' responses are plain r²SCAN's. The spectrum is of independent electrons on a finer mesh, with the empty bands raised by HSE06's shift. Tauc's line is fitted where α is 30,000 to 200,000 per cm, and no gap is given where it ends well below the cells' lowest transitions. The index is at 633 nm, from ε∞ in a finite field, with that spectrum's dispersion.", "check_against_measurements": {"summary": "Against measurements on dense films and bulk glasses of oxides and oxynitrides, this method's mean error, and its root-mean-square error in a change, were: density 1% low and 5% (45 cases); Young's modulus 18% low and 21% (29 cases); index 1% high and 3% (34 cases); dielectric constant κ 3% low and 37% (76 cases); Tauc gap 13% low and 23% (31 cases, and 1 with no value). Over amorphous materials of all sorts, they were 1% high and 2% for 50 bond lengths, and 1% high and 13% for 53 coordination numbers. No formation energy or thermal conductivity was compared.", "properties": {"density": {"bar": "met", "least_change_taken_as_resolved": "12%"}, "Young's modulus": {"bar": "missed, with an error in a change of 21% (23% among films), against a bar of 11% and 64% for predicting no change", "least_change_taken_as_resolved": "26%"}, "refractive index": {"bar": "missed, with an error in a change of 4.1% among films, against a bar of 3.5% and 19% for predicting no change", "least_change_taken_as_resolved": "7%"}, "dielectric constant κ": {"bar": "missed, with an error in a change of 37% (45% among films), against a bar of 15% and 90% for predicting no change", "least_change_taken_as_resolved": "57%"}, "Tauc gap": {"bar": "missed, with an error in a change of 23%, against a bar of 9% and 39% for predicting no change", "least_change_taken_as_resolved": "26%"}, "mean bond length": {"bar": "missed, with an error in a change of 2.7% among films, against a bar of 2% and 22% for predicting no change", "least_change_taken_as_resolved": "4%"}, "mean coordination number": {"bar": "missed, with an error in a change of 13% (15% among films), against a bar of 10% and 69% for predicting no change", "least_change_taken_as_resolved": "17%"}}}, "density_g_per_cm3": {"mean": 7.556, "standard_error": 0.079, "cells": 6}, "youngs_modulus_gpa": {"mean": 72.411, "standard_error": 3.063, "cells": 6}, "refractive_index": {"mean": 2.123, "standard_error": 0.015, "cells": 4}, "static_dielectric_constant": {"mean": 20.481, "standard_error": 0.671, "cells": 4}, "tauc_gap_ev": {"mean": 4.212, "standard_error": 0.096, "cells": 4}, "mean_coordination": {"mean": 6.137, "standard_error": 0.063, "cells": 6}, "mean_bond_length_angstrom": {"mean": 2.238, "standard_error": 0.004, "cells": 6}, "formation_energy_ev_per_atom": {"mean": -3.093, "standard_error": 0.004, "cells": 6}, "reuss_lower_bound_on_youngs_modulus_gpa": 64.452, "neighbours": {"La": {"O": {"number": 7.3, "median_distance_angstrom": 2.496}}, "O": {"La": {"number": 1.106, "median_distance_angstrom": 2.496}, "Pb": {"number": 0.515, "median_distance_angstrom": 2.494}, "Ta": {"number": 1.54, "median_distance_angstrom": 1.967}}, "Pb": {"O": {"number": 5.667, "median_distance_angstrom": 2.494}}, "Ta": {"O": {"number": 5.648, "median_distance_angstrom": 1.967}}}, "spectrum": {"note": "Near and below the gap it includes the defect states that so fast a quench leaves.", "photon_energy_ev": [3.2, 3.7, 4.2, 4.7, 5.2, 5.7, 6.2, 6.7, 7.2], "epsilon_2": [0.0, 0.0, 0.006, 0.356, 0.923, 2.405, 4.26, 5.514, 5.985]}, "notes_on_the_results": {"remarks": ["Cell 2's response to a field is kept, but is doubtful. ", "HSE06's highest filled and lowest empty levels at Γ, which may be a defect's, lie 4.26, 4.36, 4.18, 4.49 eV apart in the cells. It puts the six levels on each side of the gap 0.89 eV further apart, on average, than r²SCAN does.", "Tauc's line is fitted to the cells' mean r²SCAN spectrum of independent electrons, raised by that much, where α is 30,000 to 200,000 cm⁻¹. α first reaches 10,000 cm⁻¹ at 4.45 eV and 100,000 cm⁻¹ at 5.25 eV.", "The cells' own indices are 2.144, 2.114, 2.149, 2.085, and those cells' mean density is 7.615 g/cm³."]}, "run_times": ["melt and quench on the learned potential PET-MAD-S 1.6 (with VASP's single points, to correct its pressure), 6 runs (100 atoms): 7,825 to 8,417 s each on 4 vCPUs (AMD EPYC).", "r²SCAN+rVV10 relaxation in VASP, 6 runs (100 atoms): 715 to 7,892 s each on 16 vCPUs (AMD EPYC, Intel Xeon).", "r²SCAN response to a field in VASP, 4 runs (100 atoms): 3,081 to 5,934 s each on 16 vCPUs (AMD EPYC, Intel Xeon).", "r²SCAN response to a field in VASP (again, by damped steps, as the Born charges had missed their sum rule), 2 runs (100 atoms): 2,311 to 3,786 s each on 16 vCPUs (AMD EPYC, Intel Xeon).", "r²SCAN+rVV10 force constants in VASP, 4 runs (100 atoms): 893 to 1,730 s each on 16 vCPUs (AMD EPYC, Intel Xeon).", "r²SCAN+rVV10 elastic constants in VASP, 6 runs (100 atoms): 1,178 to 6,202 s each on 16 vCPUs (AMD EPYC, Intel Xeon).", "HSE06 levels in VASP, 4 runs (100 atoms): 517 to 595 s each on 16 vCPUs (AMD EPYC).", "r²SCAN optical spectrum in VASP, 4 runs (100 atoms): 801 to 1,783 s each on 16 vCPUs (AMD EPYC, Intel Xeon).", "r²SCAN response to a field in VASP (again, by damped steps, as the Born charges had missed their sum rule), with no result: 6,379 s on 16 vCPUs (AMD EPYC)."]}